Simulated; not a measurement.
{"title": "Br* + H* → HBr(g), at two bonded surface atoms (Ge–Br and Ge–H) on otherwise H-covered Ge(110)", "sort": "recombinative desorption", "process": "epitaxy on Ge from the vapour, or its doping, pretreatment or contamination", "equation": "Br* + H* → HBr(g)", "surface": "H-covered Ge(110): unreconstructed. Each dangling bond bears H, except at the reacting site. The site is two bonded surface atoms (Ge and Ge), of which the first bears Br and the second H. In the equation, * marks a group on the surface.", "series": [{"series": "recombinative desorption, as the reaction changes (crystal: Ge; face: (110); cover of the other sites: H; site: two bonded surface atoms)", "what_changes": "the reaction", "here": "Br* + H* → HBr(g), at two bonded surface atoms (Ge–Br and Ge–H)"}, {"series": "recombinative desorption, as the crystal changes (reaction: Br* + H* → HBr(g); face: (110); cover of the other sites: H; site: two bonded surface atoms)", "what_changes": "the crystal", "here": "Ge, at two bonded surface atoms (Ge–Br and Ge–H)"}, {"series": "recombinative desorption, as the face changes (reaction: Br* + H* → HBr(g); crystal: Ge; cover of the other sites: H)", "what_changes": "the face", "here": "(110), at two bonded surface atoms (Ge–Br and Ge–H)"}, {"series": "recombinative desorption, as the site changes (reaction: Br* + H* → HBr(g); crystal: Ge; face: (110); cover of the other sites: H)", "what_changes": "the site", "here": "at two bonded surface atoms (Ge–Br and Ge–H)"}, {"series": "recombinative desorption, as the site's atoms change (reaction: Br* + H* → HBr(g); crystal: Ge; face: (110); cover of the other sites: H; site: two bonded surface atoms)", "what_changes": "the site's atoms", "here": "at two bonded surface atoms (Ge–Br and Ge–H)"}], "method": {"slab": "The slab has 5 atomic layers, and was built at the bulk's r²SCAN+rVV10 lattice constants. Its lowest layer is held, as is the underside's ending of H. The top's reconstruction and cover were chosen, and weren't tested against others. For this record DFT relaxed all but the 24 held atoms of the slab's 84 (Ge₆₀H₂₃Br), in a periodic cell of 12.00 by 11.31 Å at 90° (1.36 nm²) that is 25 Å high.", "dft": "Plane-wave PAW DFT in our DFT code, with a cutoff of 510 eV (around which the plane waves fade out), a 2×2 mesh of k-points shifted from Γ by 0.5 and 0.5 of a step, Gaussian smearing of 0.02 eV and a dipole correction. Each gas is one molecule in a box, at the same cutoff. Structures were converged on r²SCAN+rVV10's own forces, to 0.03 eV/Å unless a doubt says otherwise, by our optimiser, in which a learned potential only chooses the next point. Each energy is then a single point with a search for lower electronic states, magnetic ones included. The values in HSE06-D3(BJ), rev-vdW-DF2 and RPBE are such single points on r²SCAN+rVV10's structures, and not those methods' own minima or saddles. RPBE has no dispersion term, so can put a state that dispersion binds, as it does a large adsorbed molecule, far too high.", "search": "Paths were searched with the potential PET-MAD (PET-MAD-S 1.6, learned from r²SCAN without spin), with D3(BJ) added. From 3 choices of reacting atoms it relaxed 189 poses with the bonds half made, tried to climb from 3 of them to saddles, and drove the bonds from 20 other starts, and found 23 paths, repeats included. One of the lowest paths was then tried in DFT. Each saddle has a negative curvature in DFT, and was followed down on both sides. A lower path, or another reaction altogether, may exist.", "clusters": "A value “on a cluster” is the slab's in HSE06-D3(BJ), plus the named method's less HSE06-D3(BJ)'s on H13BrGe6, which is cut from each structure around the reacting atoms, with H on its 10 cut bonds. A gas is its own cluster. Those runs are our DFT code's, all-electron and scalar-relativistic, with the functionals in x2c-TZVPPall with added diffuse functions, and with no counterpoise correction. CCSD(T) is on restricted Hartree–Fock orbitals, with a frozen core and frozen natural orbitals, in x2c-TZVPPall, and MP2 adds the step to x2c-QZVPPall with diffuse functions, without extrapolating. Whatever the cluster leaves out, such as most of a molecule's binding by dispersion, stays the hybrid's. As a test of the cut, the change from r²SCAN+rVV10 to HSE06-D3(BJ) in the barrier differs by 0.01 eV between cluster and slab, or 0% of that value.", "zero_point_terms": "They are harmonic, from the vibrations of 10 atoms at and around the reacting bonds, with all the others held. Each is for r²SCAN+rVV10's own states, and needn't suit a method whose value is between others."}, "known_errors": ["This sort of step missed our check against measurements. Against 6 measured barriers to the desorption of H₂ from Si, Ge and diamond, and of HCl and HBr from Ge, with zero-point terms added and the lowest of our mechanisms for each, r²SCAN+rVV10 was off by 0.33 eV on average (15% of their mean size), and too high in 4. On the same structures the error was 0.34 eV (15%) in HSE06-D3(BJ), 0.43 eV (19%) in rev-vdW-DF2, 0.49 eV (21%) in RPBE. Of 8 differences over 0.3 eV between those cases, r²SCAN+rVV10 had the right sign in 8, and was off by 0.63 eV (39%) on average. Most of the references rest on desorption peaks with an assumed prefactor, and are uncertain by about 15%. The largest misses, on diamond, are each for one mechanism. ", "In 94 random steps of this kind, a second search with two to four times the tries found a path more than 0.1 eV lower, or one with no barrier, in 6, where barriers averaged 1.0 eV. Six slower ones hadn't ended, and neither search can find a mechanism that wasn't among its routes.", "On our structures, mostly of non-metals, VASP's single points repeated 133 of r²SCAN+rVV10's barriers to 0.008 eV on average (1% of their mean size), and 159 reaction energies to 0.012 eV (1%). A finer k-mesh moved such values by under 0.01 eV on average (under 1%), and by 0.17 eV at most.", "Energies are electronic ones, extrapolated to no smearing, with no zero-point, thermal or entropy terms and no spin–orbit coupling. They hold for this slab and coverage, and the slab's size wasn't varied for this case."], "reacting_bonds": {"site_and_mechanism": "the two groups join and leave", "bonds_to_form": ["Br84–H83"], "bonds_to_break": ["Ge4–H83"], "pairs_that_the_search_drew_together": ["Ge8–H83"], "bonds_free_to_break_or_stay": ["Ge8–Br84"]}, "outcome": "One saddle was found on the path. The path's largest rise is from the surface before the step to the products apart.", "values": [{"quantity": "barrier", "definition": "The energy of the saddle less that of the surface before the step.", "eV": {"r²SCAN+rVV10": 2.02, "CCSD(T) on a cluster": 2.14, "HSE06-D3(BJ)": 2.02, "rev-vdW-DF2": 1.68, "RPBE": 1.65, "ωB97M-V on a cluster": 2.15}, "agreement": "The slab's 3 methods with dispersion span 0.34 eV, or 17% of r²SCAN+rVV10's value.", "zero_point_term_to_add_eV": {"r²SCAN+rVV10": -0.06}}, {"quantity": "reverse barrier", "definition": "The energy of the saddle less that of the path's end.", "eV": {"r²SCAN+rVV10": 0.04, "CCSD(T) on a cluster": 0.13, "HSE06-D3(BJ)": 0.07, "rev-vdW-DF2": 0.07, "RPBE": 0.06, "ωB97M-V on a cluster": 0.15}, "agreement": "The slab's 3 methods with dispersion span 0.03 eV.", "zero_point_term_to_add_eV": {"r²SCAN+rVV10": -0.02}}, {"quantity": "largest rise", "definition": "Each method's own largest rise from one state to a later one, between the reactants and the products, among the states that it calculated. In r²SCAN+rVV10 it's from the surface before the step to the products apart.", "eV": {"r²SCAN+rVV10": 2.3, "CCSD(T) on a cluster": 2.34, "HSE06-D3(BJ)": 2.35, "rev-vdW-DF2": 1.87, "RPBE": 1.65, "ωB97M-V on a cluster": 2.38}, "agreement": "The slab's 3 methods with dispersion span 0.48 eV, or 21% of r²SCAN+rVV10's value.", "zero_point_term_to_add_eV": {"r²SCAN+rVV10": -0.07}}, {"quantity": "reaction energy", "definition": "The energy of the products apart less that of the surface before the step. It's negative where the step releases energy. The surface after is the lowest of 3 relaxed forms.", "eV": {"r²SCAN+rVV10": 2.3, "CCSD(T) on a cluster": 2.34, "HSE06-D3(BJ)": 2.35, "rev-vdW-DF2": 1.87, "RPBE": 1.46, "ωB97M-V on a cluster": 2.38}, "agreement": "The slab's 3 methods with dispersion agree on the sign, and span 0.48 eV, or 21% of r²SCAN+rVV10's value. RPBE, without dispersion, has the same sign as r²SCAN+rVV10.", "zero_point_term_to_add_eV": {"r²SCAN+rVV10": -0.07}}, {"quantity": "reaction energy before anything leaves", "definition": "The energy of the path's end less that of the surface before the step.", "eV": {"r²SCAN+rVV10": 1.98, "CCSD(T) on a cluster": 2.0, "HSE06-D3(BJ)": 1.96, "rev-vdW-DF2": 1.61, "RPBE": 1.59, "ωB97M-V on a cluster": 2.0}, "agreement": "The slab's 3 methods with dispersion agree on the sign, and span 0.37 eV, or 19% of r²SCAN+rVV10's value. RPBE, without dispersion, has the same sign as r²SCAN+rVV10.", "zero_point_term_to_add_eV": {"r²SCAN+rVV10": -0.04}}, {"quantity": "desorption energy of what leaves", "definition": "The energy of the products apart less that of the path's end. It includes the surface's relaxation afterwards, and no barrier to it was searched for.", "eV": {"r²SCAN+rVV10": 0.33, "CCSD(T) on a cluster": 0.34, "HSE06-D3(BJ)": 0.39, "rev-vdW-DF2": 0.26, "RPBE": -0.13, "ωB97M-V on a cluster": 0.39}, "agreement": "The slab's 3 methods with dispersion agree on the sign, and span 0.13 eV, or 39% of r²SCAN+rVV10's value. RPBE, without dispersion, has the opposite sign to r²SCAN+rVV10.", "zero_point_term_to_add_eV": {"r²SCAN+rVV10": -0.03}}], "rate_constants": {"about": "log₁₀ of rates in s⁻¹ over one saddle at one site, by harmonic transition-state theory. Each takes its method's energies, and r²SCAN+rVV10's quantum vibrations of the atoms that the zero-point terms cover, with those under 50 cm⁻¹ raised to that. The spread is that of the methods with dispersion. It isn't the whole error, since tunnelling, other paths, anharmonic motion and the other atoms' entropy are left out. None is given where a barrier is too low for the theory, or from a molecule that the method binds by under 3kT. They haven't been checked against measurements, and aren't rates of growth or etching.", "tables": [{"of": "From the surface before the step over the saddle. The products lie above this saddle, so the whole step can be far slower.", "rates": [{"celsius": 300, "log10_per_second": {"r²SCAN+rVV10": -4.1, "CCSD(T) on a cluster": -5.2, "HSE06-D3(BJ)": -4.2, "rev-vdW-DF2": -1.2, "RPBE": -0.9, "ωB97M-V on a cluster": -5.3}, "spread_in_decades": 4.1}, {"celsius": 400, "log10_per_second": {"r²SCAN+rVV10": -1.5, "CCSD(T) on a cluster": -2.5, "HSE06-D3(BJ)": -1.6, "rev-vdW-DF2": 1.0, "RPBE": 1.2, "ωB97M-V on a cluster": -2.5}, "spread_in_decades": 3.5}, {"celsius": 500, "log10_per_second": {"r²SCAN+rVV10": 0.4, "CCSD(T) on a cluster": -0.4, "HSE06-D3(BJ)": 0.3, "rev-vdW-DF2": 2.6, "RPBE": 2.8, "ωB97M-V on a cluster": -0.5}, "spread_in_decades": 3.1}]}, {"of": "Backwards from the path's end over the saddle. The molecule can desorb instead, so this doesn't rank gases by how readily they react.", "rates": [{"celsius": 300, "log10_per_second": {"r²SCAN+rVV10": null, "CCSD(T) on a cluster": 10.6, "HSE06-D3(BJ)": 11.2, "rev-vdW-DF2": 11.1, "RPBE": null, "ωB97M-V on a cluster": 10.4}}, {"celsius": 400, "log10_per_second": {"r²SCAN+rVV10": null, "CCSD(T) on a cluster": 10.7, "HSE06-D3(BJ)": 11.2, "rev-vdW-DF2": 11.2, "RPBE": null, "ωB97M-V on a cluster": 10.6}}, {"celsius": 500, "log10_per_second": {"r²SCAN+rVV10": null, "CCSD(T) on a cluster": 10.8, "HSE06-D3(BJ)": 11.2, "rev-vdW-DF2": 11.2, "RPBE": null, "ωB97M-V on a cluster": 10.7}}]}]}, "states": {"about": "All of these are r²SCAN+rVV10's, unless a key names another method. An atom's number is its place in the cell, and a bonded neighbour is any atom within about 1.3 times the sum of the covalent radii, which at a saddle can be a mere contact. Energies count from the surface before the step, with any arriving gas far away. An imaginary wavenumber is from DFT's curvature along a direction that the optimiser's model gave, so its size is a lower limit. Stiff vibrations are the harmonic ones above 1300 cm⁻¹, of the atoms around the reacting bonds alone. Bader's charges are left out where their basins were doubtful, and on a slab with covalent bonds between like atoms, where their signs can mislead. Löwdin's are on another scale, and are too positive by the electrons that their orbitals miss, as their mean shows. A slab's gap and edges are those of the whole thin slab at its k-points, surface states and underside included, so they aren't the material's own. Those points omit Γ, so they can overstate even the slab's gap, and serve only to compare states. Where a molecule has no bound empty level, its LUMO is a state of its box. The dipole is the whole cell's, and is positive where its positive end is on top.", "in_order": [{"state": "the surface before the step", "is": "a minimum", "energy_eV": 0.0, "lengths_Å": {"Br84–H83": 4.08, "Ge4–H83": 1.54, "Ge8–H83": 3.26, "Ge8–Br84": 2.36}, "stiff_vibrations_per_cm": [2050, 2052, 2055], "bonded_neighbours_Å": {"Ge4": "H83 1.54, Ge7 2.43, Ge8 2.43, Ge16 2.44", "Ge8": "Br84 2.36, Ge5 2.43, Ge4 2.43, Ge20 2.44", "H83": "Ge4 1.54", "Br84": "Ge8 2.36"}, "loewdin_charges_e": {"Ge4": 0.09, "Ge8": 0.24, "H83": -0.02, "Br84": -0.23, "mean of all atoms": 0.03}, "gap_eV": {"r²SCAN+rVV10": 2.11, "HSE06-D3(BJ)": 2.47}, "band_edges_from_the_vacuum_eV": {"r²SCAN+rVV10": {"highest_filled": -5.2, "lowest_empty": -3.09}, "HSE06-D3(BJ)": {"highest_filled": -5.37, "lowest_empty": -2.9}}, "dipole_e_Å": -0.17}, {"state": "the path's start", "is": "a minimum", "energy_eV": 0.0, "lengths_Å": {"Br84–H83": 4.08, "Ge4–H83": 1.54, "Ge8–H83": 3.26, "Ge8–Br84": 2.36}}, {"state": "the saddle", "is": "a saddle", "energy_eV": 2.02, "lengths_Å": {"Br84–H83": 1.49, "Ge4–H83": 2.29, "Ge8–H83": 2.69, "Ge8–Br84": 2.93}, "angles_deg": {"Ge4–H83–Br84": 138, "Ge8–Br84–H83": 66}, "imaginary_wavenumber_per_cm": 45, "stiff_vibrations_per_cm": [1749, 2016, 2044], "bonded_neighbours_Å": {"Ge4": "Ge8 2.45, Ge7 2.49, Ge16 2.51", "Ge8": "Ge20 2.42, Ge5 2.43, Ge4 2.45, Br84 2.93", "H83": "Br84 1.49", "Br84": "H83 1.49, Ge8 2.93"}, "loewdin_charges_e": {"Ge4": -0.17, "Ge8": 0.22, "H83": 0.17, "Br84": -0.05, "mean of all atoms": 0.03}, "gap_eV": {"r²SCAN+rVV10": 1.3, "HSE06-D3(BJ)": 1.66}, "dipole_e_Å": -0.01}, {"state": "the path's end", "is": "a minimum", "energy_eV": 1.98, "lengths_Å": {"Br84–H83": 1.43, "Ge4–H83": 3.35, "Ge8–H83": 3.19, "Ge8–Br84": 3.04}, "stiff_vibrations_per_cm": [2002, 2036, 2556], "bonded_neighbours_Å": {"Ge4": "Ge8 2.45, Ge7 2.50, Ge16 2.54", "Ge8": "Ge20 2.44, Ge5 2.44, Ge4 2.45", "H83": "Br84 1.43", "Br84": "H83 1.43"}, "loewdin_charges_e": {"Ge4": -0.14, "Ge8": 0.19, "H83": 0.22, "Br84": 0.0, "mean of all atoms": 0.03}, "gap_eV": {"r²SCAN+rVV10": 1.26, "HSE06-D3(BJ)": 1.62}, "dipole_e_Å": 0.15}, {"state": "the surface after the step", "is": "a minimum", "stiff_vibrations_per_cm": [2016, 2043], "bonded_neighbours_Å": {"Ge4": "Ge8 2.43, Ge7 2.50, Ge16 2.57", "Ge8": "Ge4 2.43, Ge5 2.43, Ge20 2.43"}, "loewdin_charges_e": {"Ge4": -0.08, "Ge8": 0.18, "mean of all atoms": 0.03}, "gap_eV": {"r²SCAN+rVV10": 0.98, "HSE06-D3(BJ)": 1.33}, "band_edges_from_the_vacuum_eV": {"r²SCAN+rVV10": {"highest_filled": -5.0, "lowest_empty": -4.02}, "HSE06-D3(BJ)": {"highest_filled": -5.14, "lowest_empty": -3.81}}, "dipole_e_Å": -0.06}, {"state": "the leaving gas", "is": "a molecule of HBr", "lengths_Å": {"Br84–H83": 1.42}, "stiff_vibrations_per_cm": [2636], "bonded_neighbours_Å": {"H83": "Br84 1.42", "Br84": "H83 1.42"}, "loewdin_charges_e": {"H83": 0.22, "Br84": -0.14, "mean of all atoms": 0.04}, "homo_lumo_gap_eV": {"r²SCAN+rVV10": 6.8, "HSE06-D3(BJ)": 7.32}}]}, "structures": {"about": "Positions in Å of the reacting groups and the atoms that hold them, with the vacuum along +z. The slab is periodic in its plane, so two bonded atoms may be printed a cell apart. The minima and saddles are r²SCAN+rVV10's.", "the path's start": "Ge4 1.97 4.23 15.19; Ge5 6.03 4.23 15.19; Ge7 0.00 5.64 15.20; Ge8 4.00 5.57 15.13; Ge16 2.00 2.81 13.21; Ge20 4.00 7.09 13.22; H83 2.01 3.35 16.45; Br84 4.00 6.84 17.12", "the saddle": "Ge4 1.96 4.00 15.54; Ge5 6.00 4.26 15.14; Ge7 0.09 5.59 15.19; Ge8 3.86 5.38 14.85; Ge16 2.00 2.86 13.31; Ge20 3.99 7.14 13.19; H83 2.91 5.06 17.34; Br84 3.69 6.30 17.62", "the path's end": "Ge4 1.93 3.96 15.62; Ge5 5.98 4.24 15.13; Ge7 0.08 5.58 15.20; Ge8 3.81 5.33 14.87; Ge16 2.04 2.90 13.32; Ge20 3.98 7.10 13.21; H83 3.32 5.91 17.97; Br84 4.18 6.92 17.44"}, "run_times": ["relaxations with the learned potential PET-MAD and D3(BJ) (84 atoms): 28 s on 8 vCPUs (AMD EPYC).", "search for the step's paths with the learned potential PET-MAD and D3(BJ) (84 atoms): 935 s on 16 vCPUs (Intel Xeon).", "r²SCAN+rVV10 relaxation in our DFT code, with the learned potential PET-MAD choosing the steps, 4 runs (82 to 84 atoms): 64 to 190 s each on 16 vCPUs (AMD EPYC, Intel Xeon).", "r²SCAN+rVV10 single point in our DFT code, with a search for lower electronic states, 8 runs (82 to 84 atoms): 215 to 549 s each on 16 vCPUs (AMD EPYC, Intel Xeon).", "r²SCAN+rVV10 search for saddles and their ends in our DFT code, with the learned potential PET-MAD choosing the steps (84 atoms): 1,308 s on 16 vCPUs (AMD EPYC).", "r²SCAN+rVV10 relaxation of a molecule in our DFT code, with the learned potential PET-MAD choosing the steps (2 atoms): 21 s on 8 vCPUs (AMD EPYC).", "r²SCAN+rVV10 single point of a molecule in our DFT code, with a search for lower electronic states (2 atoms): 33 s on 8 vCPUs (Intel Xeon).", "rev-vdW-DF2 single point of a molecule in our DFT code, with a search for lower electronic states (2 atoms): 24 s on 8 vCPUs (Intel Xeon).", "RPBE single point of a molecule in our DFT code, with a search for lower electronic states (2 atoms): 8 s on 8 vCPUs (Intel Xeon).", "HSE06-D3(BJ) single point of a molecule in our DFT code, with a search for lower electronic states (2 atoms): 15 s on 8 vCPUs (Intel Xeon).", "rev-vdW-DF2 single point in our DFT code, with a search for lower electronic states (84 atoms): 79 s on 16 vCPUs (AMD EPYC).", "RPBE single point in our DFT code, with a search for lower electronic states (84 atoms): 102 s on 16 vCPUs (AMD EPYC).", "HSE06-D3(BJ) single point in our DFT code, with a search for lower electronic states (84 atoms): 23 s on one H100.", "rev-vdW-DF2 single points on 3 structures in our DFT code, with a search for lower electronic states (84 atoms): 530 s on 16 vCPUs (Intel Xeon).", "RPBE single points on 3 structures in our DFT code, with a search for lower electronic states (84 atoms): 333 s on 16 vCPUs (Intel Xeon 6975P-C).", "HSE06-D3(BJ) single points on 3 structures in our DFT code, with a search for lower electronic states (84 atoms): 89 s on one H100.", "r²SCAN+rVV10 force constants by finite differences in our DFT code, 4 runs (82 to 84 atoms): 721 to 1,177 s each on 16 vCPUs (AMD EPYC, Intel Xeon, Intel Xeon 6975P-C).", "r²SCAN+rVV10 force constants by finite differences in our DFT code (2 atoms): 29 s on 8 vCPUs (Intel Xeon).", "single points of a molecule or a capped cluster in HSE06-D3(BJ), ωB97M-V, r²SCAN+rVV10, in a triple-zeta basis, in our DFT code, 5 runs (2 to 20 atoms): 8 to 145 s each on 8 vCPUs (Intel Xeon).", "CCSD(T) of a molecule or a capped cluster in a triple-zeta basis, with MP2 in a quadruple-zeta one, in our DFT code, 4 runs (18 to 20 atoms): 44 to 237 s each on 32 vCPUs (AMD EPYC, Intel Xeon).", "CCSD(T) of a molecule or a capped cluster in a triple-zeta basis, with MP2 in a quadruple-zeta one, in our DFT code (2 atoms): 16 s on 8 vCPUs (Intel Xeon)."]}